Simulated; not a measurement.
{"formula": "BaAg2GeSeS3", "space_group": "P1", "property": "second-order optical susceptibility", "method": {"name": "r²SCAN perturbation theory to third order, for the electrons at low frequency with the ions held, on the structure from r²SCAN+rVV10", "program": "The DFT code, with our own scripts for the figures over directions", "known_error": "In our tests on CdTe, ZnGeP₂, GaAs and ZnO, whose gaps in r²SCAN are under 1.5 eV, the largest entries were 1.2, 1.2, 1.35 and 3.2 times those measured with infrared light (ZnO's by Zu et al., arXiv:2304.14532), and a smaller entry was far rougher."}, "notes": ["The response has local fields but no excitons, and keeps r²SCAN's own gap, which is about 0.9 eV on its k-mesh, though a mesh can miss the band edges.", "d is half of χ⁽²⁾, in Voigt's notation with x along a and y in the plane of a and b. Symmetry, and Kleinman's at low frequency, gives the entries that aren't listed, and all change sign in the inverted crystal.", "A powder's d is Kurtz and Perry's root mean square over orientations, which ignores phase matching. The largest d is a size, without its sign.", "The remaining notes are on the crystal's structure and ground state.", "r²SCAN+rVV10 puts Cu's and Ag's filled d levels too high, so such a compound's gap is typically 0.6 to 1.1 eV too narrow, and can close."], "values": {"powder_d_pm_per_V": 9.5, "largest_d_with_pump_and_harmonic_polarised_alike_pm_per_V": 14.3, "light_polarised_for_that_d": "at θ = 80° from z and φ = −1° from x", "d_pm_per_V": {"d11": -13.2, "d22": -9.93, "d23": 9.33, "d12": 5.56, "d13": 4.21, "d31": -4.13, "d32": 1.84, "d33": -1.72, "d14": -0.43, "d16": 0.38}, "refractive_indices_for_light_polarised": {"at θ = 86° from z and φ = −135° from x": 2.388, "at θ = 53° from z and φ = 132° from x": 2.533, "at θ = 37° from z and φ = −40° from x": 2.6}, "miller_ratio_pm_per_V": 0.064}, "structure": {"cell": {"a": 6.277, "b": 6.322, "c": 6.339, "alpha": 112.53, "beta": 114.52, "gamma": 100.87}, "sites": [["Ag", "1a", 0, 0, 0], ["Ag", "1a", 0.4023, 0.3737, 0.0019], ["Ba", "1a", 0.2057, 0.6828, 0.5144], ["Ge", "1a", 0.6871, 0.1674, 0.4903], ["Se", "1a", 0.0421, 0.5291, 0.8887], ["S", "1a", 0.3405, 0.1977, 0.4896], ["S", "1a", 0.669, 0.1493, 0.1257], ["S", "1a", 0.7282, 0.8301, 0.5014]], "relaxed_in": "r²SCAN+rVV10", "starting_structure": "a calculated one from the Open Quantum Materials Database"}, "ground_state": {"method": "r²SCAN+rVV10", "program": "dft", "energy_above_hull_meV_per_atom": 2, "magnetic_order": "none"}, "notes_on_the_results": {"notes": ["Miller's ratio is the powder's d over the cube of the mean linear susceptibility. The run bounds its own numerical error at 0.02 pm/V in an entry of d."]}, "run_times": {"this_property": ["r²SCAN DFPT Raman tensors and χ⁽²⁾ with their ground state (8 atoms, 4×4×4 k-mesh, 8×8×8 k-mesh for the density and further k-points of its own for the field's response): 17 min on 16 vCPUs (Intel Xeon)."]}}